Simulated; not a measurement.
{"formula": "Cd2OS", "space_group": "I-42d", "property": "spin–orbit splittings at the band edges", "method": {"name": "r²SCAN with spin–orbit coupling", "program": "dft", "known_error": "In our tests on 11 semiconductors with no atom heavier than tellurium, r²SCAN's split-off energies were typically 5% under the measured ones (in Carrier and Wei, arXiv:cond-mat/0403409), while its gaps are usually too narrow, and its spin splittings have had only one test against measurement (Sakano et al., arXiv:1205.3005)."}, "notes": ["The bands, and so the gap, were made self-consistent with spin–orbit coupling, with no atom moved.", "The remaining notes are on the crystal's structure and ground state.", "The gap of an oxide of Zn, Cd, In or tetravalent Sn in r²SCAN is often half the real one."], "values": {"r²SCAN_gap_without_the_coupling_eV": 0.65, "r²SCAN_gap_with_the_coupling_eV": 0.65, "valence_top_at": "Γ", "conduction_bottom_at": "Γ", "valence_spin_splitting_meV": 0, "valence_spin_splitting_coefficient_α_eV_Å": "under 0.05", "conduction_spin_splitting_meV": 0, "conduction_spin_splitting_coefficient_α_eV_Å": "under 0.05"}, "structure": {"cell": {"a": 5.477, "c": 10.806}, "sites": [["Cd", "8d", 0.1973, 0.25, 0.125], ["O", "4a", 0, 0, 0], ["S", "4b", 0, 0, 0.5]], "relaxed_in": "r²SCAN", "starting_structure": "a calculated one from the Alexandria database"}, "ground_state": {"method": "r²SCAN", "program": "dft", "energy_above_hull_meV_per_atom": 72, "magnetic_order": "none"}, "notes_on_the_results": {"notes": ["Without the coupling, the valence edge at Γ has three levels within 151 meV. With it, the second pair of levels there lies 150 meV lower than the first, and the third 151 meV lower. The closest fit to one threefold level has a split-off energy of 1.0 meV. That doesn't count as a value, since unrelated levels can fit so small an energy by chance.", "Without the coupling, the conduction edge isn't a threefold level that lies clear of the other bands, so it gets no split-off energy.", "Spins at the valence edge: the band's two branches lie within 1 meV of each other. Near Γ they have no splitting that is linear in k, or one with a coefficient under 0.05 eV Å.", "Spins at the conduction edge: the band's two branches lie within 1 meV of each other. Near Γ they have no splitting that is linear in k, or one with a coefficient under 0.05 eV Å."]}, "run_times": {"this_property": ["r²SCAN+SOC single point with band energies (8 atoms, 5×5×5 k-mesh, with a search for the band edges over many further k-points): 13 s on 16 vCPUs (AMD EPYC)."]}}